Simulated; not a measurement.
{"formula": "SrSnBr4", "space_group": "P2/m", "property": "effective masses", "method": {"name": "r²SCAN+rVV10 without spin–orbit coupling or phonons, as the bare bands' conductivity masses, averaged over each edge's carriers at 300 K", "program": "The DFT code and BoltzTraP2 26.3.1", "known_error": "In our tests against HSE06 with spin–orbit coupling, r²SCAN's mean masses were 8% off for the electrons of 12 semiconductors and 13% off for the holes of nine, which were mostly too light."}, "notes": ["The layers lie in the bc plane.", "A carrier's mass is the harmonic mean over directions.", "The distance to the next band is the least at one k-point, among the states within 0.1 eV of the edge.", "Spin–orbit coupling on its heavy atoms can change the masses markedly.", "Coordinates of k are in the reciprocal axes of the conventional cell.", "The remaining notes are on the crystal's structure and ground state.", "The gap of a halide in r²SCAN+rVV10 is typically 25 to 35% too narrow, by our tests."], "values": {"electron_mass_mₑ": 0.79, "electron_masses_by_direction_mₑ": {"along b": 0.32, "at 3° from c": 1.6, "at 3° from the normal to the bc plane": 12}, "electron_mass_within_layers_mₑ": 0.54, "electron_density_of_states_mass_mₑ": 2.0, "effective_density_of_conduction_states_at_300_K_per_cm3": 7e+19, "conduction_bottom_at": "near k = (0.2, 0, −0.01)", "distance_to_the_next_conduction_band_eV": 0.85, "hole_mass_mₑ": 1.3, "hole_masses_by_direction_mₑ": {"at 18° from the normal to the ab plane": 0.55, "at 18° from a": 3.9, "along b": 5.3}, "hole_mass_within_layers_mₑ": 1.1, "hole_density_of_states_mass_mₑ": 2.4, "effective_density_of_valence_states_at_300_K_per_cm3": 9.5e+19, "valence_top_at": "zone-boundary point k = (0.5, 0.5, 0)", "distance_to_the_next_valence_band_eV": 1.34}, "structure": {"cell": {"a": 6.201, "b": 4.425, "c": 7.695, "beta": 90.26}, "sites": [["Sr", "1a", 0, 0, 0], ["Sn", "1f", 0, 0.5, 0.5], ["Br", "2m", 0.2574, 0, 0.3378], ["Br", "2n", 0.2592, 0.5, 0.8287]], "relaxed_in": "r²SCAN+rVV10", "starting_structure": "a calculated one from the Alexandria database"}, "ground_state": {"method": "r²SCAN+rVV10", "program": "dft", "energy_above_hull_meV_per_atom": 56, "magnetic_order": "none"}, "run_times": {"this_property": ["r²SCAN+rVV10 single point with band energies, 3 runs (6 atoms, 48 k-points): from 6 s (bands at 1 k-point) to 10 s (bands at 74 k-points) on 4 vCPUs (Intel Xeon), summing to 24 s.", "r²SCAN+rVV10 single point with band energies, 4 runs (6 atoms, 48 k-points): from 7 s (bands at 252 k-points) to 9 s (bands at 320 k-points) on 16 vCPUs (Intel Xeon), summing to 33 s.", "BoltzTraP2, band interpolation and Boltzmann transport (6 atoms, 2 bands, 629 irreducible k-points): 26 s on 4 vCPUs (AMD EPYC).", "Together these used 12 vCPU-minutes."]}}